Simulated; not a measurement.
{"formula": "CsBr", "space_group": "Pm-3m", "property": "the optical frequencies, with the atoms that move in each", "method": {"name": "lattice dynamics at Γ, starting from the crystal as relaxed in r²SCAN+D4", "program": "our DFT code", "run_in": "r²SCAN+D4", "as_run": ["Our DFT code calculated the vibrations at Γ from displacements in r²SCAN+D4, for the relaxed crystal."], "in_general": "The harmonic frequencies at the zone centre of the primitive cell are calculated in the ground state's own method and magnetic order, for a metal or an insulator. They leave out the longitudinal shift, anharmonicity and the rest of the zone, so they can't show that a crystal is stable. Against 15 or more crystals' measurements, r²SCAN's and HSE06's highest frequency was typically 2 or 3% off, more if soft. Our DFT code gives the force constants, or VASP the forces on displaced atoms, from which our own scripts take them. The scripts impose the crystal's symmetry and the acoustic sum rule, and find the modes."}, "notes": ["Our DFT code calculated the vibrations at Γ from displacements in r²SCAN+D4, for the relaxed crystal."], "values": {"lowest_optical_vibration_at_Γ_in_cm⁻¹": 72, "highest_vibration_at_Γ_without_the_longitudinal_shift_in_cm⁻¹": 72}, "structure": {"cell": {"a": 4.303}, "sites": [["Cs", "1a", 0, 0, 0], ["Br", "1b", 0.5, 0.5, 0.5]], "relaxed_in": "r²SCAN+D4", "starting_structure": "a measured one from the Crystallography Open Database"}, "notes_on_the_results": {"notes": ["Optical vibrations at Γ in cm⁻¹: 72 (×3). Its kinetic energy is 62% Br and 38% Cs. In a polar crystal these are the transverse frequencies.", "Each element's frequency in cm⁻¹, if one of its atoms moved in every primitive cell, all in step, with the other atoms held, as a root mean square over sites and directions: Cs 44 and Br 57. The root mean square of all the frequencies at Γ, with the three acoustic ones as zero, is 51 cm⁻¹."]}, "run_times": {"this_calculation": ["Our DFT code, r²SCAN+D4 finite-difference Γ-point phonons with their ground state (2 atoms, 108 k-points): 3 s on 4 vCPUs (Intel Xeon)."]}}